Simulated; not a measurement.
{"step": "Si• + HF → Si–F + H", "site": "a dangling bond on Si, backed by three C", "place": "0.7 Å into the 4H-SiC from interface 1, the Si face, (0001), of 4H-SiC under nitrided SiO₂", "stack": "nitrided SiO₂ on the polar faces of 4H-SiC", "series": ["a molecule that passivates one dangling bond and frees an H atom (at H183, a dangling bond on Si, backed by three C) in a stack of nitrided SiO₂ on the polar faces of 4H-SiC, by the molecule"], "model": "The clean cell has 283 atoms and is 11.1 × 11.1 Å in the plane. It repeats 15 Å of 4H-SiC and 12 Å of amorphous SiO₂, with no vacuum. In the plane the 4H-SiC has r²SCAN's lattice constant (a = 3.078 Å). The film is one small, fully bonded network of about 2.3 g/cm³, which stands in for the glass. It has five N atoms near interface 1, but its band edges and permittivity are taken as the pure oxide's. Interface 1 has six Si–O and five Si–N bonds to the film, with one C adatom on three Si. Interface 2 has three C–Si and three C–O bonds to the film, with eight threefold N atoms in place of C. The cell is one of 48 networks that were annealed by switching bonds under a model of springs, with three H atoms on chosen sorts of site. The learned potential PET-MAD relaxed the lowest, and r²SCAN chose among eight for a low energy, a clean gap, a small field in the channel and a usual density. The cell was aged until 47 anneals and pushes with PET-MAD proposed nothing that r²SCAN put 0.01 eV lower. r²SCAN then relaxed its atoms and its period. A real interface has many local structures, and this is only one.", "method": "Plane-wave PAW DFT in our DFT code, with waves that fade out about a cutoff of 510 eV and end at 561, the one k-point (¼, ¼, ¼) and 0.01 eV of Gaussian smearing. A model of springs sketched routes for this step, with its possible partners and the sides from which they meet. A learned potential followed those, and proposed 2 routes. The meta-GGA r²SCAN took a single point at each one's top, and relaxed the ends of each, with all atoms free in a fixed lattice. It ran a climbing-image nudged elastic band of five inner images on 2 of them, and the one with about the lowest top is given, with a preference for the named bonds and for low ends. The screened hybrid HSE06 then relaxed that route's ends and band again. The values in the double range-separated hybrid HISS and the long-range corrected hybrid LC-ωPBE are single points on HSE06's structures. The values in r²SCAN+rVV10 and the GGA RPBE are single points on r²SCAN's structures. The periodic images of each stage's fitted dipole are removed by this study's own model of layered dielectrics. Every functional's start, top and end were solved with a search for lower electronic states. This is one step at one site of one model, and another mechanism can be lower. The energies have no vibrations, tunnelling or temperature.", "known_errors": "Against 10 measured activation energies of H₂'s reaction with dangling bonds and of the H's loss, with zero-point terms, HSE06 was 0.35 eV off on average (16% of their size). That missed our marks, but beat predicting no change between like cases. The others' mean misses were: HISS 0.36 eV (17%), r²SCAN 0.39 eV (18%). At the Si and Ge of a channel, its barriers counted from H₂ in the gas were on average 0.33 eV too low (21%), and its energies to free an H atom 0.48 eV too high (18%). Some of the measured barriers count from H₂ dissolved in the oxide, which could move that first error by 0.1 eV (6%) either way. Those are all in Si, SiGe, SiC or SiO₂, and no other material's, passivant's or step's energy was checked. In 162 cases drawn at random, a wider search from another seed found a top over 0.1 eV lower in r²SCAN for 11, by up to 1.05 eV (65% of its barrier). In 124 cases, VASP's r²SCAN barrier on the same structures differed by 0.01 eV on average (0.9%). A site alone was relaxed once from the clean stack's structure, with no search for lower forms. ", "notes": ["In r²SCAN another route's start, with the reactants placed otherwise, lies 0.12 eV under this one's, so the barrier from there is that much higher.", "In r²SCAN another route's end, with the products placed otherwise, lies 0.43 eV under this one's, so the barrier from there is that much higher."], "conventions": "The reaction energy is the end's less the start's. Each is this route's own local minimum, with the reactants or the products side by side, and their lowest form can lie well under it. Atoms keep their numbers in the clean stack, but for added ones and the site's own H, which follow those, and z runs across the layers. Each near atom is given in one periodic image, so a bond may cross the cell's edge. An IAO charge is an atom's charge in our DFT code's intrinsic atomic orbitals.", "bonds_in_HSE06": {"broken": ["F284–H285"], "formed": ["Si177–F284"]}, "barrier_eV": {"HSE06": 1.01, "HISS": 1.12, "LC-ωPBE": 0.98, "r²SCAN": 0.94, "r²SCAN+rVV10": 0.94, "RPBE": 0.84}, "reverse_barrier_eV": {"HSE06": 1.06, "HISS": 1.19, "LC-ωPBE": 1.12, "r²SCAN": 1.05, "r²SCAN+rVV10": 1.05, "RPBE": 0.83}, "reaction_energy_eV": {"HSE06": -0.05, "HISS": -0.08, "LC-ωPBE": -0.14, "r²SCAN": -0.11, "r²SCAN+rVV10": -0.11, "RPBE": 0.01}, "eV over the neutral dangling bond alone and HF in the gas": {"start": {"HSE06": 0.19, "HISS": 0.16, "LC-ωPBE": 0.19, "r²SCAN": -0.03, "r²SCAN+rVV10": -0.2, "RPBE": 0.53}, "top": {"HSE06": 1.2, "HISS": 1.27, "LC-ωPBE": 1.17, "r²SCAN": 0.91, "r²SCAN+rVV10": 0.74, "RPBE": 1.36}, "end": {"HSE06": 0.14, "HISS": 0.08, "LC-ωPBE": 0.05, "r²SCAN": -0.14, "r²SCAN+rVV10": -0.31, "RPBE": 0.53}}, "eV over the neutral passivated site alone and a free H atom": {"start": {"HSE06": 0.65, "HISS": 0.74, "LC-ωPBE": 0.8, "r²SCAN": 0.56, "r²SCAN+rVV10": 0.47, "RPBE": 0.68}, "top": {"HSE06": 1.66, "HISS": 1.86, "LC-ωPBE": 1.78, "r²SCAN": 1.49, "r²SCAN+rVV10": 1.42, "RPBE": 1.52}, "end": {"HSE06": 0.59, "HISS": 0.66, "LC-ωPBE": 0.66, "r²SCAN": 0.44, "r²SCAN+rVV10": 0.37, "RPBE": 0.69}}, "reaction_energy_between_the_separated_parts_eV": {"HSE06": -0.45, "HISS": -0.58, "LC-ωPBE": -0.61, "r²SCAN": -0.58, "r²SCAN+rVV10": -0.68, "RPBE": -0.15}, "agreement_of_the_functionals": {"spread_of_the_barrier": "0.28 eV, or 28% of HSE06's barrier", "all_give_the_reaction_energy_one_sign": false}, "paths": {"HSE06": {"distance_along_it_angstrom": [0.0, 0.87, 1.82, 2.66, 3.66, 4.54, 5.31], "uncorrected_energy_eV": [0.0, 0.02, 0.02, 0.18, 1.01, 0.19, -0.05], "lengths_angstrom": {"Si177–F284": [3.14, 3.19, 3.17, 2.84, 2.03, 1.63, 1.61], "F284–H285": [0.93, 0.93, 0.94, 0.95, 1.22, 1.76, 2.04]}}, "r²SCAN": {"distance_along_it_angstrom": [0.0, 0.86, 1.86, 2.75, 3.65, 4.48, 5.36], "uncorrected_energy_eV": [0.0, 0.02, 0.02, 0.21, 0.94, 0.17, -0.11], "lengths_angstrom": {"Si177–F284": [3.19, 3.25, 3.17, 2.79, 2.07, 1.64, 1.61], "F284–H285": [0.94, 0.93, 0.95, 0.96, 1.23, 1.78, 2.05]}}}, "hydrogen's_vibrations_in_r²SCAN": {"moving_atoms_with_all_others_held": ["H285"], "harmonic_modes_per_cm": {"start": [552, 586, 3604], "top": ["504i", 453, 1379], "end": [454, 565, 753]}, "zero_point_energy_to_add_eV": {"barrier": {"H": -0.18, "D": -0.128}, "reverse_barrier": {"H": 0.004, "D": 0.003}, "reaction_energy": {"H": -0.184, "D": -0.13}}}, "rates": {"about": "Estimates as (kT/h) exp(−barrier/kT), with any zero-point term above, and with no entropy or tunnelling. They are for atoms that already lie as at that end, so the supply of a reactant isn't in them. A barrier under 0.15 eV has none, nor has a path with no top between its ends, or an end that is held or that lies over a dip. The isotope ratio is from the harmonic partition functions of the modes above. An error of 0.1 eV is a factor of 18 at 125 °C, and of 6 at 400 °C.", "forward at 125 °C": {"log10_per_second": {"HSE06": 2.4, "HISS": 1.0, "LC-ωPBE": 2.8, "r²SCAN": 3.3, "r²SCAN+rVV10": 3.3, "RPBE": 4.6}, "spread_in_decades": 3.6, "rate_over_that_with_D_for_every_moving_H": 5.0}, "forward at 400 °C": {"log10_per_second": {"HSE06": 6.9, "HISS": 6.1, "LC-ωPBE": 7.2, "r²SCAN": 7.5, "r²SCAN+rVV10": 7.5, "RPBE": 8.2}, "spread_in_decades": 2.1, "rate_over_that_with_D_for_every_moving_H": 2.7}, "reverse at 125 °C": {"log10_per_second": {"HSE06": -0.5, "HISS": -2.2, "LC-ωPBE": -1.3, "r²SCAN": -0.4, "r²SCAN+rVV10": -0.4, "RPBE": 2.4}, "spread_in_decades": 4.6, "rate_over_that_with_D_for_every_moving_H": 1.2}, "reverse at 400 °C": {"log10_per_second": {"HSE06": 5.2, "HISS": 4.2, "LC-ωPBE": 4.7, "r²SCAN": 5.3, "r²SCAN+rVV10": 5.3, "RPBE": 6.9}, "spread_in_decades": 2.7, "rate_over_that_with_D_for_every_moving_H": 1.3}}, "electrons_in_HSE06": {"gap of 4H-SiC, eV": 3.13, "start": {"iao_charges": {"F284": -0.48, "H285": 0.46, "Si177": 0.75}, "hirshfeld_spins": {"Si177": 0.56}, "localised orbitals over the valence edge of 4H-SiC": [{"eV": 1.18, "spin": "up", "filling": 1.0, "largest_shares": {"Si177": 0.48, "C161": 0.08}}, {"eV": 3.44, "spin": "down", "filling": 0.0, "largest_shares": {"Si177": 0.36}}]}, "top": {"iao_charges": {"F284": -0.46, "H285": 0.18, "Si177": 1.04}, "hirshfeld_spins": {"F284": 0.3, "Si177": 0.22, "H285": 0.2, "C163": 0.07}, "localised orbitals over the valence edge of 4H-SiC": [{"eV": 0.61, "spin": "up", "filling": 1.0, "largest_shares": {"H285": 0.33, "F284": 0.21, "Si177": 0.11, "C163": 0.09}}, {"eV": 3.23, "spin": "down", "filling": 0.0, "largest_shares": {"H285": 0.24, "F284": 0.19, "Si177": 0.15, "C163": 0.06}}]}, "end": {"iao_charges": {"F284": -0.52, "H285": 0.04, "Si177": 1.31}, "hirshfeld_spins": {"H285": 0.46, "O241": 0.08}, "localised orbitals over the valence edge of 4H-SiC": [{"eV": 2.61, "spin": "down", "filling": 0.0, "largest_shares": {"H285": 0.46}}]}}, "ends_in_HSE06": {"start": [{"atom": "F284", "bonds_angstrom": {"H285": 0.933}}, {"atom": "H285", "bonds_angstrom": {"F284": 0.933}}, {"atom": "Si177", "bonds_angstrom": {"C163": 1.894, "C161": 1.901, "C164": 1.903}, "bond_angles_degrees": [109.6, 110.9, 112.0]}], "end": [{"atom": "F284", "bonds_angstrom": {"Si177": 1.608}}, {"atom": "H285", "bonds_angstrom": {}}, {"atom": "Si177", "bonds_angstrom": {"F284": 1.608, "C164": 1.881, "C161": 1.884, "C163": 1.885}, "bond_angles_degrees": [103.1, 107.8, 109.4, 110.6, 112.6, 113.1]}]}, "near_atoms_in_HSE06_angstrom": {"start": {"H285": [0.75, 0.75, 1.55], "F284": [0.19, 1.47, 1.34], "Si177": [0.04, 0.53, -1.65], "O232": [1.28, -2.26, -0.05], "C163": [1.34, -0.68, -2.3], "C161": [-1.71, -0.01, -2.17], "N186": [2.83, 0.07, 0.08], "O226": [1.42, -0.83, 2.09], "Si210": [2.29, -1.37, 0.84], "O241": [-2.13, -2.05, 0.11], "Si176": [0.99, -2.39, -1.67], "Si173": [-2.12, -1.77, -1.53], "C164": [0.44, 2.29, -2.25], "O263": [-0.8, -0.14, 3.24], "Si193": [0.16, -1.41, 2.96], "O261": [-0.55, -2.58, 2.12], "Si179": [3.01, -0.14, -1.63], "O251": [1.92, 3.05, -0.02], "C158": [-0.77, -2.89, -2.19], "Si204": [-1.68, -3.24, 1.14], "N188": [-0.8, 3.79, 0.09], "Si169": [-0.85, 3.53, -1.64], "Si199": [0.82, 4.11, 0.61], "O273": [3.13, 1.99, 2.23], "Si148": [1.32, -0.68, -4.16], "Si146": [-1.68, 0.03, -4.09], "O272": [-0.68, 2.59, 3.79], "Si149": [0.45, 2.28, -4.13], "O266": [0.78, 4.23, 2.19]}, "top, those over 0.1 Å from the start": {"H285": [0.0, 0.0, 0.0], "F284": [-0.39, 1.12, 0.25], "O226": [1.55, -0.97, 2.16], "O263": [-0.7, -0.07, 3.13]}, "end, those over 0.1 Å from the start": {"H285": [-0.44, -1.23, -0.37], "F284": [0.02, 0.73, -0.05], "O232": [1.39, -2.34, -0.05], "O226": [1.57, -0.98, 2.16], "O241": [-2.26, -2.12, 0.12], "O263": [-0.69, -0.06, 3.11]}}, "other_routes_in_r²SCAN": ["Its top lies 0.08 eV over the given one's."], "run_times": ["r²SCAN relaxation in our DFT code (283 atoms): 42 s on 16 vCPUs (AMD EPYC).", "r²SCAN single point with a search for lower states in our DFT code, 6 runs (282 to 284 atoms): 96 to 427 s each on 16 vCPUs (AMD EPYC, Intel Xeon, Intel Xeon 6975P-C, Intel Xeon Platinum 8488C).", "sketches of the reaction's routes from a model of springs: 5 s on 2 vCPUs (AMD EPYC).", "searches for saddles and their ends with a learned potential, and not DFT (284 atoms): 79 s on one shared H100.", "r²SCAN single point in our DFT code, 2 runs (284 atoms): 64 to 179 s each on 16 vCPUs (AMD EPYC).", "r²SCAN relaxation of a reaction's end in our DFT code, 6 runs (282 to 284 atoms): 90 to 497 s each on 16 vCPUs (AMD EPYC, AMD EPYC 9R45, Intel Xeon, Intel Xeon 6975P-C).", "r²SCAN elastic band in our DFT code, 2 runs (284 atoms): 2,901 to 3,261 s each on 16 vCPUs (Intel Xeon 6975P-C).", "HSE06 relaxation in our DFT code (283 atoms): 272 s on 16 vCPUs (AMD EPYC).", "HSE06 single point with a search for lower states in our DFT code, 5 runs (283 to 284 atoms): 30 to 45 s each on one H100.", "HSE06 relaxation of a reaction's end in our DFT code, 2 runs (284 atoms): 597 to 1,160 s each on 16 vCPUs (Intel Xeon).", "HSE06 elastic band in our DFT code (284 atoms): 9,075 s on 32 vCPUs (AMD EPYC 9755).", "HSE06 relaxation of a reaction's end in our DFT code (282 atoms): 18 s on one H200.", "HSE06 single point with a search for lower states in our DFT code (282 atoms): 27 s on one H200.", "HSE06 relaxation of a reaction's end in our DFT code (283 atoms): 13 s on one H100.", "HISS single point with a search for lower states in our DFT code, 4 runs (283 to 284 atoms): 47 to 58 s each on one H100.", "HISS single point with a search for lower states in our DFT code, 2 runs (282 to 283 atoms): 48 to 56 s each on one H200.", "RPBE single point with a search for lower states in our DFT code, 6 runs (282 to 284 atoms): 116 to 244 s each on 16 vCPUs (AMD EPYC, Intel Xeon, Intel Xeon 6975P-C).", "r²SCAN+rVV10 single point with a search for lower states in our DFT code, 6 runs (282 to 284 atoms): 126 to 306 s each on 16 vCPUs (AMD EPYC, Intel Xeon, Intel Xeon 6975P-C).", "LC-ωPBE single point with a search for lower states in our DFT code, 4 runs (283 to 284 atoms): 67 to 91 s each on one H100.", "LC-ωPBE single point with a search for lower states in our DFT code, 2 runs (282 to 283 atoms): 71 to 79 s each on one H200.", "r²SCAN displacements of hydrogen in our DFT code, 3 runs (284 atoms): 379 to 498 s each on 16 vCPUs (AMD EPYC, Intel Xeon)."]}